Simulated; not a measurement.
{"formula": "In2Te3", "space_group": "I4_1md", "property": "refractive index and optical absorption", "method": {"name": "r²SCAN+rVV10 by independent particles, moved to HSE06's gap, without excitons, local fields, phonons or spin–orbit coupling", "program": "dft", "known_error": "In our tests on 54 crystals with direct gaps over 1.2 eV, it missed the refractive index measured below the gap by 3% on average, while Abbe numbers were about a quarter too high, and absorption near the edge was often only half the measured."}, "notes": ["If p, d or f levels of Te form a band edge, spin–orbit coupling mixes them, which can shrink the spread between polarisations.", "The onsets share the error of HSE06's gap. In our tests on 150 semiconductors to which it gave 1 to 4 eV, HSE06 missed the measured gap by 0.3 eV on average, and was up to about 1 eV too narrow in ionic ones.", "The remaining notes are on the crystal's structure and ground state.", "The gap in r²SCAN+rVV10 is typically 20 to 30% too narrow, by our tests.", "With spin–orbit coupling a gap in r²SCAN+rVV10 is usually too narrow, so it needn't be nearer the real one than the gap without."], "caution": "Some of these results are doubtful; see the notes after them.", "values": {"refractive_index_at_long_wavelengths": 2.64, "electronic_permittivity": 6.97, "refractive_index_at_589_nm": 3.06, "refractive_index_at_589_nm_by_polarisation": {"across c": 3.12, "along c": 2.95}, "birefringence_at_long_wavelengths": 0.01, "birefringence_at_589_nm": 0.174, "abbe_number": null, "onset_of_direct_absorption_at_1_per_μm_eV": 2.09, "onset_above_band_gap_eV": 0.18, "onset_of_direct_absorption_at_10_per_μm_eV": 2.79, "direct_absorption_at_589_nm_per_μm": 1.1, "efficiency_of_an_ideal_solar_cell_0.5_μm_thick_by_direct_absorption_percent": 18.5}, "structure": {"cell": {"a": 8.071, "c": 12.424}, "sites": [["In", "8b", 0, 0.2342, 0], ["Te", "4a", 0, 0, 0.6119], ["Te", "8b", 0, 0.2385, 0.2251]], "relaxed_in": "r²SCAN+rVV10", "starting_structure": "a calculated one from the Alexandria database"}, "ground_state": {"method": "r²SCAN+rVV10", "program": "dft", "energy_above_hull_meV_per_atom": 39, "magnetic_order": "none"}, "notes_on_the_results": {"notes": ["Every transition is moved up by 0.38 eV, which makes the least direct gap 2.04 eV, as in HSE06. The band gap in HSE06 is 1.91 eV, and without phonons nothing is absorbed between the two.", "The transition across r²SCAN+rVV10's least direct gap, at Γ, is allowed: its Kane energy 2|p|²/m is 4.92 eV, as a mean over polarisations (7.4 across c and 0.00 along c). That is summed over the 2 transitions within about 0.03 eV of the lowest.", "Some polarisation reaches 1 per μm at 2.07 eV, and at 2.52 eV all of them do, a spread of 0.45 eV. By axis, it is first reached at 2.07 eV across c and 2.52 eV along c.", "Up to 9 eV, the mean ε₂, smoothed, has a peak of 12 at 4.9 eV.", "Light of 589 nm lies above the direct gap, so the index there is the real part of a complex one, which we haven't tested and which can change fast with the wavelength. The mean index rises by 0.3318 from 656 to 486 nm, for an Abbe number of 6.2, which doesn't count, since the crystal absorbs at or near those wavelengths.", "Sunlight (AM1.5G) offers 16.6 mA/cm² above the band gap of 1.91 eV, of which a film 500 nm thick on a mirror, with no reflection at its front, absorbs 12.5 by direct transitions. With only the radiative loss of a perfect absorber with that gap, a film's efficiency would be 18.5%.", "Spin–orbit coupling, which is left out, narrows the least direct gap by 0.29 eV, and may move the onsets by as much. The absorption at 589 nm could then be much stronger.", "The remaining notes are on the crystal's structure and ground state.", "The crystal lies 39 meV per atom above another structure of this formula, one from our own calculations in space group Cc."]}, "run_times": {"this_property": ["HSE06 single point with band energies (10 atoms, 75 k-points, bands at 2 k-points): 61 s on 16 vCPUs (AMD EPYC).", "r²SCAN+rVV10 single point with independent-particle optics, 2 runs (10 atoms, 75 k-points): 44 s (1 k-point for the optics, 23 empty bands) and 7.4 min (68 empty bands) on 4 vCPUs (AMD EPYC).", "Together these used 49 vCPU-minutes."]}}